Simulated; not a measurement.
{"formula": "NaLaRu2O8", "space_group": "P1", "property": "effective masses", "method": {"name": "r²SCAN without spin–orbit coupling or phonons, as the bare bands' conductivity masses, averaged over each edge's carriers at 300 K", "program": "The DFT code and BoltzTraP2 26.3.1"}, "notes": ["A carrier's mass is the harmonic mean over directions.", "The distance to the next band is the least at one k-point, among the states within 0.1 eV of the edge.", "The moments are held in their order, which a real crystal may have lost at 300 K. Another order, even of nearly the same energy, can halve or double a heavy mass.", "The remaining notes are on the crystal's structure and ground state.", "r²SCAN can choose the wrong magnetic order, or give one to a crystal that really has none."], "caution": "Some of these results are doubtful; see the notes after them.", "structure": {"cell": {"a": 5.103, "b": 5.423, "c": 6.794, "alpha": 111.37, "beta": 110.34, "gamma": 94}, "sites": [["Na", "1a", 0, 0, 0], ["La", "1a", 0.2381, 0.7355, 0.4747], ["Ru", "1a", 0.4701, 0.483, 0.9494], ["Ru", "1a", 0.7572, 0.2695, 0.5321], ["O", "1a", 0.1699, 0.5852, 0.7816], ["O", "1a", 0.3115, 0.4495, 0.1408], ["O", "1a", 0.4026, 0.0518, 0.3477], ["O", "1a", 0.5244, 0.1514, 0.8354], ["O", "1a", 0.6243, 0.5465, 0.6893], ["O", "1a", 0.7875, 0.7268, 0.1459], ["O", "1a", 0.8645, 0.3185, 0.3286], ["O", "1a", 0.9181, 0.0335, 0.6304]], "relaxed_in": "r²SCAN", "starting_structure": "a calculated one from the Alexandria database"}, "values": {"electron_mass_mₑ": 25, "electron_masses_by_direction_mₑ": {"at 18° from b": 16, "at 9° from the normal to the ab plane": 32, "at 16° from a": 37}, "electron_density_of_states_mass_mₑ": 20, "effective_density_of_conduction_states_at_300_K_per_cm3": 2.2e+21, "distance_to_the_next_conduction_band_of_its_spin_eV": 0.02, "hole_mass_mₑ": 16, "hole_masses_by_direction_mₑ": {"at 8° from [111]": 11, "at 19° from [10−1]": 14, "at 15° from [1−11]": 27}, "hole_density_of_states_mass_mₑ": 11, "effective_density_of_valence_states_at_300_K_per_cm3": 9.7e+20, "distance_to_the_next_valence_band_of_its_spin_eV": 0.01}, "ground_state": {"method": "r²SCAN", "program": "dft", "energy_above_hull_meV_per_atom": 42, "magnetic_order": "antiferromagnetic"}, "notes_on_the_results": {"notes": ["HSE06 puts a band edge in another valley, so the masses may differ from these.", "The gap of these bands, 1.14 eV, is well under HSE06's, 2.46, so their edges may be other states than the real ones, or have other shapes.", "The magnetic cell is twice as large as the crystal's primitive cell. That folds the bands, so the next band can be the same one, brought from another wavevector.", "The remaining notes are on the crystal's structure and ground state.", "The crystal's relaxation began in space group I-4 with 12 atoms in the primitive cell, and didn't keep that symmetry.", "Without a U, the gap in r²SCAN of a compound with moments on an open d shell can be several times too narrow.", "The ground state leaves out spin–orbit coupling, which is strong on Ru, and can change or remove the moments, and with them the order and any gap."], "on_the_method": {"known_error": "We have no test on magnets or on bands as narrow as its electrons' and holes', whose masses depend strongly on the functional, and whose real carriers often hop as small polarons."}}, "run_times": {"this_property": ["r²SCAN single point with band energies, 5 runs (24 atoms, 128 k-points, spin-polarised): from 30 s (bands at 86 k-points) to 4.9 min (bands at 320 k-points) on 16 vCPUs, summing to 12 min.", "BoltzTraP2, band interpolation and Boltzmann transport (24 atoms, 16 bands, 342 irreducible k-points): 10 s on 4 vCPUs (AMD EPYC).", "Together these used 3.1 vCPU-hours."]}}